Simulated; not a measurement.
{"formula": "YPdSi", "space_group": "Pmmn", "property": "plasma frequency and Fermi velocity", "method": {"name": "r²SCAN", "program": "The DFT code and BoltzTraP2 26.3.1", "known_error": "In our tests on 28 metals, its plasma frequencies missed the measured ones by 13% in the median and were mostly too high, most of all in the magnets Fe and FeSn, at 1.7 and 2.6 times the measured."}, "notes": ["BoltzTraP2 interpolated the bands from 576 irreducible k-points. The sums over the Fermi surface are at 300 K, without spin–orbit coupling. The plasma frequency is Drude's, unscreened. All electrons are taken to have one mean free path λ, which isn't calculated. Correlations that make electrons heavier are left out."], "values": {"plasma_frequency_eV": 3.09, "rms_fermi_velocity_1e5_m_per_s": 4.8, "resistivity_times_mean_free_path_1e-16_ohm_m2": 26.2, "lowest_plasma_frequency_eV": 2.54, "highest_plasma_frequency_eV": 3.88, "resistivity_times_mean_free_path_along_best_axis_1e-16_ohm_m2": 17.0, "resistivity_times_mean_free_path_along_worst_axis_1e-16_ohm_m2": 42.4}, "structure": {"origin_choice": 2, "cell": {"a": 4.322, "b": 13.996, "c": 7.437}, "sites": [["Y", "2a", 0.25, 0.25, 0.1995], ["Y", "2b", 0.25, 0.75, 0.2081], ["Y", "4e", 0.25, 0.002, 0.2891], ["Pd", "4e", 0.25, 0.1419, 0.5762], ["Pd", "4e", 0.25, 0.5947, 0.9186], ["Si", "4e", 0.25, 0.1036, 0.9077], ["Si", "4e", 0.25, 0.6576, 0.5904]], "relaxed_in": "r²SCAN", "starting_structure": "a calculated one from the Materials Project"}, "ground_state": {"method": "r²SCAN", "program": "dft", "energy_above_hull_meV_per_atom": 0, "magnetic_order": "none"}, "notes_on_the_results": {"notes": ["The plasma frequency is 3.88 eV along a, 2.67 along b and 2.54 along c, with a root mean square of 3.09.", "The resistivity times λ is 17.0 × 10⁻¹⁶ Ω m² along a, 31.0 along b and 42.4 along c, with a harmonic mean of 26.2."]}, "run_times": {"this_property": ["r²SCAN single point with band energies, 7 runs (24 atoms, 96 k-points): from 17 s (bands at 42 k-points) to 46 s (bands at 320 k-points) on 16 vCPUs (AMD EPYC), summing to 4.0 min.", "BoltzTraP2, band interpolation and Boltzmann transport, 4 runs (24 atoms, 10 bands): from 2 s (42 irreducible k-points) to 4 s (576 irreducible k-points) on 4 vCPUs (Intel Xeon), summing to 12 s.", "Together these used 64 vCPU-minutes."]}}